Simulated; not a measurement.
{"formula": "CaZnO2", "space_group": "Pna2_1", "property": "surface energy and band edges", "of": {"face": "(1 0 0)", "termination": "CaO, with Zn at 0.19 Å beneath it as cut"}, "method": {"name": "r²SCAN on a slab, with HSE06 for the band edges that are marked so", "program": "dft", "known_error": "In our tests on ten faces, ionisation energies were on average 0.4 eV off in HSE06 and 0.8 in r²SCAN, and up to 1.1 and 1.7 too low (MgO), and seven faces' affinities 0.3 and 0.4 eV off on average, and up to 0.9 and 1.2; the surface energy is untested."}, "notes": ["The band edges are the crystal's own, and leave out the face's states in the gap.", "The cut breaks 5.4 Ca–O (2.20 Å) and 5.4 Zn–O (2.02 Å) bonds per nm², for the two new faces together.", "The slab is bare and stoichiometric. A learned potential (PET-OMat) chose its cut and starting positions, from which r²SCAN relaxed it, with its middle held. A reconstruction may have been missed.", "The remaining notes are on the crystal's structure and ground state.", "The gap in r²SCAN is typically 20 to 30% too narrow, by our tests."], "caution": "The crystal's structure or ground state is in some doubt; see the notes after the results.", "structure": {"cell": {"a": 6.136, "b": 7.158, "c": 5.151}, "sites": [["Ca", "4a", 0.1047, 0.1218, 0], ["Zn", "4a", 0.0729, 0.6293, 0.019], ["O", "4a", 0.047, 0.6073, 0.4016], ["O", "4a", 0.1031, 0.1405, 0.4508]], "relaxed_in": "r²SCAN", "starting_structure": "a calculated one from the Alexandria database", "slab": {"atoms": 48, "thickness_A": 18.4, "surface_cell": {"a": 5.15, "b": 7.16, "gamma": 90.0}}}, "values": {"surface_energy_J_per_m2": 0.91, "ionisation_energy_eV": 4.64, "electron_affinity_eV": 1.93, "ionisation_energy_hse06_eV": 5.33, "electron_affinity_hse06_eV": 1.49, "gap_at_face_eV": 2.58, "filled_surface_states_above_valence_top_eV": 0.14, "tensile_surface_stress_averaged_over_directions_N_per_m": 0.0, "outer_atoms_move_out_from_slab_middle_A": {"O": -0.07, "Ca": 0.07}}, "ground_state": {"method": "r²SCAN", "program": "dft", "energy_above_hull_meV_per_atom": 91, "magnetic_order": "none"}, "notes_on_the_results": {"notes": ["The remaining notes are on the crystal's structure and ground state.", "Another structure of this formula, one built by analogy with a form of SrZnO₂, in space group Pnma, lies 57 meV per atom below the crystal."]}, "run_times": {"this_property": ["The learned potential PET-OMat, first guess at the structure, which DFT may not use (16 atoms): 11 s on 4 vCPUs (Intel Xeon).", "The learned potential PET-OMat, screening and relaxations of candidate slabs, 3 runs (at most 128 atoms): from 37 s (1 face) to 11 min (13 faces) on 16 vCPUs, summing to 13 min.", "r²SCAN relaxation in a fixed cell, 11 runs (cell with vacuum): from 14 s (32 atoms, 12 k-points, 4 steps) to 2.5 min (80 atoms, 8 k-points, 5 steps) on 16 vCPUs, summing to 9.6 min.", "r²SCAN single point, 9 runs: from 15 s (16 atoms, 48 k-points) to 65 s (32 atoms, 16 k-points, cell with vacuum) on 4 vCPUs (Intel Xeon), summing to 4.5 min.", "r²SCAN single point, 12 runs (cell with vacuum): from 16 s (48 atoms, 6 k-points) to 1.8 min (80 atoms, 12 k-points) on 16 vCPUs, summing to 8.8 min.", "r²SCAN single point with band energies, 5 runs (cell with vacuum): from 59 s (48 atoms, 12 k-points, bands at 29 k-points) to 4.3 min (80 atoms, 12 k-points, bands at 22 k-points) on 16 vCPUs, summing to 9.6 min.", "r²SCAN single point with band energies, 2 runs (16 atoms, bands at 1 k-point): 12 s (36 k-points) and 13 s (54 k-points) on 4 vCPUs (Intel Xeon).", "HSE06 single point with band energies (16 atoms, 54 k-points, bands at 1 k-point): 48 s on 16 vCPUs (Intel Xeon).", "HSE06 single point, 5 runs (6 k-points, cell with vacuum): from 52 s (32 atoms) to 1.8 min (48 atoms) on 16 vCPUs (Intel Xeon), summing to 6.2 min.", "Together these used 13 vCPU-hours.", "These runs were for 6 cuts of its faces together."]}}